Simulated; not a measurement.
{"formula": "K2SeBr2Cl4", "space_group": "I4/mmm", "property": "effective masses", "method": {"name": "r²SCAN+rVV10 without spin–orbit coupling or phonons, as the bare bands' conductivity masses, averaged over each edge's carriers at 300 K", "program": "The DFT code and BoltzTraP2 26.3.1", "known_error": "In our tests against HSE06 with spin–orbit coupling, r²SCAN's mean masses were 8% off for the electrons of 12 semiconductors and 13% off for the holes of nine, which were mostly too light."}, "notes": ["A carrier's mass is the harmonic mean over directions.", "The distance to the next band is the least at one k-point, among the states within 0.1 eV of the edge.", "Coordinates of k are in the reciprocal axes of the conventional cell.", "The remaining notes are on the crystal's structure and ground state.", "The gap of a halide in r²SCAN+rVV10 is typically 25 to 35% too narrow, by our tests."], "structure": {"cell": {"a": 7.014, "c": 10.1}, "sites": [["K", "4d", 0, 0.5, 0.25], ["Se", "2a", 0, 0, 0], ["Br", "4e", 0, 0, 0.254], ["Cl", "8h", 0.2427, 0.2427, 0]], "relaxed_in": "r²SCAN+rVV10", "starting_structure": "a calculated one from the Alexandria database"}, "values": {"electron_mass_mₑ": 0.45, "electron_masses_by_direction_mₑ": {"in the ab plane": 0.53, "along c": 0.35}, "electron_density_of_states_mass_mₑ": 1.1, "effective_density_of_conduction_states_at_300_K_per_cm3": 3.1e+19, "conduction_bottom_at": "zone-boundary point k = (0.5, 0, 0.5)", "distance_to_the_next_conduction_band_eV": 1.21, "hole_mass_mₑ": 1.4, "hole_masses_by_direction_mₑ": {"in the ab plane": 2.8, "along c": 0.72}, "hole_density_of_states_mass_mₑ": 1.8, "effective_density_of_valence_states_at_300_K_per_cm3": 6e+19, "valence_top_at": "zone-boundary point k = (0, 0, 1)", "distance_to_the_next_valence_band_eV": 0.59}, "ground_state": {"method": "r²SCAN+rVV10", "program": "dft", "energy_above_hull_meV_per_atom": 7, "magnetic_order": "none"}, "run_times": {"this_property": ["r²SCAN+rVV10 single point with band energies (9 atoms, 75 k-points, bands at 27 k-points): 10 s on 4 vCPUs (Intel Xeon).", "r²SCAN+rVV10 single point with band energies, 5 runs (9 atoms, 75 k-points): from 5 s (bands at 73 k-points) to 13 s (bands at 320 k-points) on 16 vCPUs (Intel Xeon), summing to 47 s.", "BoltzTraP2, band interpolation and Boltzmann transport (9 atoms, 3 bands, 473 irreducible k-points): 10 s on 4 vCPUs (AMD EPYC).", "Together these used 14 vCPU-minutes."]}}